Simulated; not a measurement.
{"property": "core-level binding energies and their shifts (XPS)", "surface": "α-cristobalite SiO₂(101) with 4.9 single silanols per nm²", "species": "What this step leaves on the surface.", "step": "Co-reactant's ligand exchange, on α-cristobalite SiO₂(101) with 4.9 single silanols per nm²: first MoCl₅ binds at O–H and loses Cl as HCl; and in this step H₂O₂ replaces the grafted group's Cl with OOH, releasing HCl", "equation": "O–MoCl₄* + H₂O₂ → O–MoCl₃(OOH)* + HCl", "notation": "A star marks what is bound to the surface. The atoms before a grafted atom count the surface's hydrogens that its ligands have taken, and it may be bonded to more.", "molecules": ["MoCl₅, molybdenum pentachloride", "H₂O₂, hydrogen peroxide", "HCl, hydrogen chloride"], "structure_from": "r²SCAN+rVV10 in our DFT code relaxed it, after a search with a learned potential. In that functional the step's energy is -0.43 eV, where a negative one is downhill. That doesn't show that the step occurs, and the product may have lower forms.", "series": ["Core levels after a step on α-cristobalite SiO₂(101) with 4.9 single silanols per nm²: first MCl₅ binds at O–H and loses Cl as HCl; and in this step H₂O₂ replaces the grafted group's Cl with OOH, releasing HCl, changing the central atom M", "Core levels after a step on α-cristobalite SiO₂(101) with 4.9 single silanols per nm²: first a precursor of Mo binds at O–H and loses Cl as HCl; and in this step H₂O₂ replaces the grafted group's Cl with OOH, releasing HCl, changing the rest of the precursor", "Core levels after a step on α-cristobalite SiO₂(101) with 4.9 single silanols per nm²: first MoCl₅ binds at O–H and loses Cl as HCl; and in this step HY replaces the grafted group's Cl with Y, releasing HCl, changing the molecule HY"], "slab": "The slab was cut from the bulk crystal, with two sheets of tetrahedra. Its lowest layers are held at the bulk's places, and their cut bonds are capped with H. Its top was annealed with the learned potential PET-MAD-S 1.6, and r²SCAN+rVV10 then chose among several forms. Here its cell has 66 O, 32 Si, 16 H, Mo and 3 Cl in all, on 1.63 nm², which makes 0.61 of the added species per nm².", "definition": "A binding energy is the energy that takes one electron out of that atom's core shell, with the other electrons relaxed and the nuclei held, as in the main line of an X-ray photoelectron spectrum (XPS). It counts from the clean face's vacuum level, with the substrate's own lines held where they are on the clean face, as spectra are aligned in practice. A measured spectrum counts from the sample's Fermi level, and so lies several eV lower, so it's the distances between the lines here, the substrate's included, that compare with one. A shift is this line less the other, so that a positive one is a higher binding energy. Its initial-state part is the change in the depth of the shell's Kohn–Sham level without a hole, and its final-state part is the rest, which is negative where the hole is better screened. Satellites, multiplets and vibrations are left out.", "method": "Plane-wave PAW DFT in VASP 6.6.1, in r²SCAN, HSE06 and PBEsol, all on that one structure, with a cutoff of 450 eV, real-space projectors, Gaussian smearing of 0.05 eV, the Γ point, and the Coulomb kernel cut off across the vacuum. The PAW files are O, Si_GW, H, Mo_sv and Cl_GW. Each energy is the difference of two self-consistent total energies, with and without the hole (ΔSCF). The hole is spherical and has no spin, and the rest of the core is frozen. The runs are spin-polarised, with the total moment held at 1 μB. The electron leaves the slab. Our own classical correction turns the thin slab, with a hole in every cell, into a thick solid with one hole. It treats the hole as a charge in a layered dielectric (after Komsa and Pasquarello, Phys. Rev. Lett. 110, 095505, 2013), whose permittivity is the slab's own answer to a field in r²SCAN. With a hole the bands' fillings are held, with few or no empty bands, so VASP's warnings of too few bands and of their order are expected. The energy is minimised until a step gains under 3 meV, or for at most 21 steps (twice, if those still gain over 30), in PBEsol from the ground state's orbitals, and then in each other functional from the last one's. That aims at the state which grows out of the ground state, though where the hole pulls an empty level down, electrons can drift into it. Charges are Bader's, from critic2, and count the hole's own. They're only a rough guide to a shift, since a hole makes its atom's basin swell, and the border between two atoms of one element moves easily. So a species' gain of Bader electrons overstates what the hole draws from the slab, most of all where its atom is bonded to the surface. A bond here is a distance within about 0.4 Å of the sum of two covalent radii.", "scale": "", "known_errors": "Our lab check was on OH, water and small molecules on oxides, half of them on TiO₂. r²SCAN missed 14 measured shifts between two lines of one element in one sample by 0.30 eV on average, or 11% of their mean size (HSE06 by 0.31 eV and PBEsol by 0.29 eV), and by 1.1 at most, and had the right sign in 14 of the 14 of 0.2 eV or more. It missed 4 distances between lines of unlike elements by 0.34 eV on average, or 0.16% (HSE06 by 0.26 eV and PBEsol by 0.53 eV), and by 0.5 at most. That met our own marks. It had no case like this one, with such a species on this sort of substrate, so these values' errors may be larger. A transition metal's own line in a compound is less sure: r²SCAN missed 6 measured shifts of Ti, Cr, Fe and Co between gases by 0.45 eV on average, or 18% (HSE06 by 0.30 eV). The scale of Mo is set in a metallic crystal, and carries over to other materials less well. On such scales r²SCAN's binding energies of gases were off from measurements by -0.1 to +0.1 eV for Sn, -1.2 to -0.3 eV for Ti, -1.1 to -0.3 eV for Cr, +0.3 to +0.4 eV for Fe and +0.2 to +0.9 eV for Co (at most 0.3%), and no other element was tested. A distance between such a line and another element's has that error too, and shifts between like compounds should be surer. On the molecules by which we chose the PAW files, r²SCAN's shifts differed on average from those of all-electron PySCF, whose whole core relaxes, by 0.17 eV for Mo (3%; 4 molecules; 0.04 eV in the final-state part alone), 0.09 eV for Cl (3%; 7 molecules; 0.03 eV in the final-state part alone), 0.03 eV for O (2%; 8 molecules; 0.05 eV in the final-state part alone) and 0.18 eV for Si (7%; 6 molecules; 0.11 eV in the final-state part alone). In tests on a few insulators and semiconductors, a line moved by 0.03 eV on average and 0.16 at most with the holes twice as far apart, at the same coverage (21 holes, in PBEsol); by 0.03 eV on average and 0.10 at most with a thicker slab (9 holes, in PBEsol); by 0.01 eV on average and 0.08 at most with a finer k-mesh (15 holes, in PBEsol); by 0.03 eV on average and 0.13 at most with a cutoff of 600 eV and exact projectors (9 holes, in r²SCAN). Between our thin slabs of one compound, the distance of the substrate's own lines from each other varies by up to about 0.4 eV (0.7 in SrTiO₃). No shift of a surface species from a free molecule was checked against measurements, and such a one also has the error of the face's vacuum level. The lines are for this coverage, and include the field of the species in the other cells. In three PBEsol tests outside metals, a quarter of the coverage moved a line by 0.14 to 0.37 eV, or 14 to 27% of the species' change to the vacuum level. A line also depends on its structure: bonds 0.02 Å shorter moved one molecule's Hf 4f by 0.22 eV.", "doubts_on_the_structure": ["Each line's atom is described by its bonds in the structure that was used."], "substrate": {"about": "Its own lines are of a hole on one atom near the clean slab's middle, which is only 4 Å under its outermost atoms, moved by their initial-state shifts to the mean of that element's atoms there.", "binding_energy_eV": {"Si 2p3/2": {"r²SCAN": 108.64, "HSE06": 108.69, "PBEsol": 108.4}, "O 1s": {"r²SCAN": 537.97, "HSE06": 537.95, "PBEsol": 537.94}}, "electronic_permittivity_in_the_slab's_middle_in_r²SCAN": 2.2, "change_of_the_vacuum_level_from_the_clean_face's_in_r²SCAN_eV": 0.24}, "lines": [{"line": "Mo 3d5/2", "atom": "Mo1", "which_is": "Mo in Cl3HMoO2, bonded to 2 O and 3 Cl, and to O of the surface", "atoms_like_it_with_itself": 1, "bond_lengths_ang": {"O": [1.9, 2.18], "Cl": [2.26, 2.3, 2.44], "surface O": [1.83]}, "height_over_the_clean_face's_outermost_heavy_atom_ang": 1.4, "doubt": "The atom has a moment, so its measured line is split by the hole's spin, and this is only about the mean of those parts. The functionals differ by over 1 eV, which is far more than usual.", "binding_energy_eV": {"r²SCAN": 238.28, "HSE06": 239.1, "PBEsol": 237.68}, "shifts": [{"from": "free Mo(CO)6's Mo bonded to 6 C", "eV": {"r²SCAN": 3.43, "HSE06": 4.25, "PBEsol": 2.89}, "initial-state_part_in_r²SCAN_eV": 3.92, "final-state_part_in_r²SCAN_eV": -0.49}], "in_r²SCAN": {"bader_charge_without_and_with_the_hole_e": [2.28, 1.99], "species'_gain_of_bader_electrons_with_the_hole": 0.37, "moment_without_and_with_the_hole_muB": [0.82, 0.72], "correction_for_the_hole's_images_already_included_eV": 2.16}}, {"line": "Cl 2p3/2", "atom": "Cl2", "which_is": "Cl in Cl3HMoO2, bonded to Mo", "atoms_like_it_with_itself": 2, "bond_lengths_ang": {"Mo": [2.44]}, "hydrogen_bonds": ["accepted from O, 2.18 Å from the H", "accepted from O, 2.18 Å from the H"], "height_over_the_clean_face's_outermost_heavy_atom_ang": 1.7, "binding_energy_eV": {"r²SCAN": 204.6, "HSE06": 204.67, "PBEsol": 204.61}, "shifts": [{"from": "free HCl's Cl bonded to H", "eV": {"r²SCAN": -2.79, "HSE06": -2.72, "PBEsol": -2.78}, "initial-state_part_in_r²SCAN_eV": -0.39, "final-state_part_in_r²SCAN_eV": -2.4}], "in_r²SCAN": {"bader_charge_without_and_with_the_hole_e": [-0.59, 0.06], "species'_gain_of_bader_electrons_with_the_hole": 0.17, "range_of_the_like_atoms'_initial-state_shifts_from_this_one_eV": [0.0, 0.06], "correction_for_the_hole's_images_already_included_eV": 2.2}}, {"line": "Cl 2p3/2", "atom": "Cl3", "which_is": "Cl in Cl3HMoO2, bonded to Mo", "atoms_like_it_with_itself": 1, "bond_lengths_ang": {"Mo": [2.26]}, "height_over_the_clean_face's_outermost_heavy_atom_ang": 2.7, "binding_energy_eV": {"r²SCAN": 204.91, "HSE06": 205.01, "PBEsol": 204.88}, "shifts": [{"from": "free HCl's Cl bonded to H", "eV": {"r²SCAN": -2.47, "HSE06": -2.38, "PBEsol": -2.51}, "initial-state_part_in_r²SCAN_eV": 0.02, "final-state_part_in_r²SCAN_eV": -2.49}], "in_r²SCAN": {"bader_charge_without_and_with_the_hole_e": [-0.45, 0.12], "species'_gain_of_bader_electrons_with_the_hole": 0.18, "correction_for_the_hole's_images_already_included_eV": 2.25}}, {"line": "O 1s", "atom": "O4", "which_is": "O in Cl3HMoO2, bonded to H, O and Mo", "atoms_like_it_with_itself": 1, "bond_lengths_ang": {"H": [1.01], "O": [1.44], "Mo": [2.18]}, "hydrogen_bonds": ["donated to O, 1.71 Å from the H"], "height_over_the_clean_face's_outermost_heavy_atom_ang": 0.9, "doubt": "Its energy was slow to settle, probably as electrons drifted into a level that the hole pulls down. So every functional's value may include some or all of that transfer, and a measured line may be split, or lie higher. ", "binding_energy_eV": {"r²SCAN": 540.26, "HSE06": 540.34, "PBEsol": 540.26}, "shifts": [{"from": "the substrate's own line", "eV": {"r²SCAN": 2.29, "HSE06": 2.39, "PBEsol": 2.32}, "initial-state_part_in_r²SCAN_eV": 2.99, "final-state_part_in_r²SCAN_eV": -0.7}, {"from": "free H2O2's O bonded to H and O", "eV": {"r²SCAN": -0.61, "HSE06": -0.55, "PBEsol": -0.71}, "initial-state_part_in_r²SCAN_eV": 1.95, "final-state_part_in_r²SCAN_eV": -2.56}], "in_r²SCAN": {"bader_charge_without_and_with_the_hole_e": [-0.64, -0.44], "species'_gain_of_bader_electrons_with_the_hole": 0.2, "correction_for_the_hole's_images_already_included_eV": 2.17}}, {"line": "O 1s", "atom": "O5", "which_is": "O in Cl3HMoO2, bonded to O and Mo", "atoms_like_it_with_itself": 1, "bond_lengths_ang": {"O": [1.44], "Mo": [1.9]}, "height_over_the_clean_face's_outermost_heavy_atom_ang": 2.3, "doubt": "Its energy was slow to settle, probably as electrons drifted into a level that the hole pulls down. So every functional's value may include some or all of that transfer, and a measured line may be split, or lie higher. ", "binding_energy_eV": {"r²SCAN": 539.22, "HSE06": 539.32, "PBEsol": 539.25}, "shifts": [{"from": "the substrate's own line", "eV": {"r²SCAN": 1.24, "HSE06": 1.37, "PBEsol": 1.31}, "initial-state_part_in_r²SCAN_eV": 2.58, "final-state_part_in_r²SCAN_eV": -1.34}, {"from": "free H2O2's O bonded to H and O", "eV": {"r²SCAN": -1.66, "HSE06": -1.58, "PBEsol": -1.72}, "initial-state_part_in_r²SCAN_eV": 1.54, "final-state_part_in_r²SCAN_eV": -3.2}], "in_r²SCAN": {"bader_charge_without_and_with_the_hole_e": [-0.42, -0.24], "species'_gain_of_bader_electrons_with_the_hole": 0.24, "correction_for_the_hole's_images_already_included_eV": 2.18}}, {"line": "O 1s", "atom": "O6", "which_is": "surface O bonded to Si, and to Mo of the species", "atoms_like_it_with_itself": 1, "bond_lengths_ang": {"Si": [1.66], "species Mo": [1.83]}, "height_over_the_clean_face's_outermost_heavy_atom_ang": -0.3, "binding_energy_eV": {"r²SCAN": 537.91, "HSE06": 537.94, "PBEsol": 537.9}, "shifts": [{"from": "the substrate's own line", "eV": {"r²SCAN": -0.06, "HSE06": -0.01, "PBEsol": -0.04}, "initial-state_part_in_r²SCAN_eV": 1.15, "final-state_part_in_r²SCAN_eV": -1.21}], "in_r²SCAN": {"bader_charge_without_and_with_the_hole_e": [-1.26, -0.79], "correction_for_the_hole's_images_already_included_eV": 2.12}}], "agreement_of_the_functionals": {"shifts_whose_sign_they_agree_on": 7, "shifts_whose_sign_they_disagree_on": 0, "other_shifts_within_0.1_eV_of_zero_in_one_or_more": 1, "their_mean_span": "0.27 eV, or 15% of the shifts' mean size"}, "clean_face's_top_atoms'_binding_energies_in_r²SCAN_eV": ["O bonded to H and Si, 0.3 Å deep: 538.52", "O bonded to 2 Si, 1.3 Å deep: 538.13", "O bonded to 2 Si, 1.9 Å deep: 538.04", "O bonded to 2 Si, 2.9 Å deep: 537.98"], "structure": {"about": "In Å, with z along the outward normal. The atoms with lines are numbered, and the rest of the species and the slab's nearest atoms follow.", "cell_ang": [[12.857, 0.0, 0.0], [-2.052, 12.692, 0.0], [0.0, 0.0, 21.0]], "atoms": ["Mo1 0.00 0.00 0.00", "Cl2 1.29 2.05 0.31", "Cl3 -1.62 0.99 1.23", "O4 1.75 -1.20 -0.49", "O5 1.46 -0.84 0.88", "O6 -0.30 0.38 -1.76", "Cl -1.19 -1.96 -0.05", "H 2.52 -0.61 -0.75", "Si -0.29 -0.30 -3.28", "O 3.46 0.70 -1.33", "H 3.09 1.31 -0.66", "H 0.06 3.46 -0.82", "O 0.33 0.82 -4.25", "O -1.78 -0.72 -3.66", "O 0.60 -1.63 -3.26", "O 3.75 -2.78 -1.73", "H 4.66 -2.70 -1.41", "Si 3.65 1.40 -2.80", "O -0.55 4.00 -1.34", "O -3.07 1.50 -3.31", "Si 1.12 2.24 -4.26", "O -0.52 -4.03 -2.75", "O 3.82 0.22 -3.89", "O 2.31 2.23 -3.16", "Si -3.26 -0.05 -3.73"]}, "run_times": ["the ground state of a slab in VASP, in PBEsol and then r²SCAN and then HSE06, with its answer to a field (118 atoms): 2,524 s on 16 vCPUs (Intel Xeon).", "a core hole of a slab in VASP, in PBEsol and then r²SCAN and then HSE06, 6 runs (118 atoms): 1,290 to 1,935 s each on 16 vCPUs (AMD EPYC, Intel Xeon)."]}